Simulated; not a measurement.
{"formula": "RhPSe", "space_group": "P2_13", "property": "point defect", "of": {"defect": "Br on Se's site"}, "method": {"name": "DD-RSH-CAM supercell at one k-point, with the atoms held where r²SCAN left them after a search in PBEsol, and corrected for its size", "program": "VASP 6.6.1, with our DFT code for the band gap and the permittivities, and pydefect 0.10.1 for the correction", "known_error": "Seventeen donors' levels were 0.19 eV from measured ones on average, but the six deeper than 0.1 eV were 0.4 off and the worst 1.7."}, "notes": ["Charges from +1 to −1 were calculated, in a supercell of 48 atoms whose images lie 10.1 Å apart. There, at one mean-value k-point, away from Γ, VASP relaxed ten defect structures with PBEsol, and then, with r²SCAN, the best at each charge that the defect held. A relaxation stops, often at its first step in the second functional, once it is predicted to gain under 4 meV more in the first or 8 meV in the second, and that gain is counted. One that runs out of steps may have up to 50 meV left. The size correction (after Kumagai and Oba) uses a static permittivity of 20.", "Only the nearest neighbours are listed, so longer bonds may be left out.", "A shallow level's depth isn't the hybrid's own, since the model takes its mass and permittivity from the study in r²SCAN.", "The remaining notes are on the crystal's structure and ground state.", "A real form can lie above another if it is made at high pressure or temperature. DFT can also misrank two forms, as r²SCAN puts rutile above anatase, and hcp Co above bcc.", "The gap in r²SCAN is typically 20 to 30% too narrow, by our tests."], "caution": "Some of these results are doubtful; see the notes after them.", "structure": {"cell": {"a": 5.826}, "sites": [["Rh", "4a", 0.0138, 0.0138, 0.0138], ["P", "4a", 0.6135, 0.6135, 0.6135], ["Se", "4a", 0.3847, 0.3847, 0.3847]], "relaxed_in": "r²SCAN", "starting_structure": "a calculated one from the Materials Project"}, "values": {"host_band_gap_eV": 1.65, "stable_charges": [1, 0], "further_charges_may_be_stable": true, "transition_levels": [{"charges": "+1/0", "above_valence_band_eV": 1.64, "below_conduction_band_eV": 0.02, "kind": "shallow donor"}]}, "ground_state": {"method": "r²SCAN", "program": "our DFT code", "energy_above_hull_meV_per_atom": 20, "magnetic_order": "none"}, "notes_on_the_results": {"notes": ["VASP then ran DD-RSH-CAM on two of the defect's structures and on the perfect cell, with the atoms held. Those are the states that were stable in r²SCAN or might become so, and the hybrid hasn't tested any other charge. The valence-band top is the perfect cell's highest level, moved by r²SCAN's step from its k-point to the true top, and the gap of 1.7 eV is DD-RSH-CAM's by our DFT code. DD-RSH-CAM's share of exact exchange falls from 100% at short range to 6% at long range, which is the inverse of the crystal's electronic permittivity, and is half way between at 0.3 Å. Where a band edge is made of d levels whose shell isn't full, DD-RSH-CAM's gap can be far too wide: by 1 to 3 eV in the monoxides from MnO to NiO (Liu et al., 2020, J. Phys.: Condens. Matter 32, 015502). In our tests it is 0.7 eV too wide in TiO₂, whose shell is empty, and in LiCoO₂, whose cobalt has no moment, it is 6.5 eV where HSE06 gives 4.2.", "As the Fermi level rises through the gap, the defect's charge goes from +1 to 0. (+1/0) is shallow: no deeper state of its electron was found, and a hydrogen-like model with a calculated band mass of 0.48 free-electron masses binds it by roughly 0.016 eV. No negative state was found to be stable in the gap.", "Counting from the valence-band top, the study from r²SCAN's energies, in HSE06's gap of 1.8 eV, has (+1/0) shallow, about 0.016 eV from the conduction-band bottom by a hydrogen-like model.", "At a charge of +1, it has 1 P at 2.44 Å and 3 Rh at 2.55 Å, where Se had 1 P at 2.31 Å and 3 Rh at 2.51 Å.", "In DD-RSH-CAM some of the charge is in a band at a charge of 0, so that state is left out.", "This method can miss carriers that trap themselves on low-spin Co in its oxides, so it may miss one on Rh here, and a shallow level may in truth be deep. At a charge of −1 the extra electrons spread widely from each of the search's usual starting structures that settled in PBEsol, whose conduction band lies too low. So four distorted starting structures were relaxed again at a k-point where that band lies 0.13 eV higher. None gave a settled structure with those electrons localised in the gap. A DX centre isn't ruled out.", "These further numbers aren't settled. A state at a charge of 0 isn't counted, since some of the charge is in a band. If it is counted, then by DD-RSH-CAM's own states, at +1 and 0, (+1/0) lies 0.23 eV below the conduction-band bottom. The energy of so spread an electron depends on the cell. At its one k-point, the perfect crystal's lowest empty level lies 0.09 eV above the conduction-band bottom, and the electron gains up to 0.12 eV by exchange with itself.", "The remaining notes are on the crystal's structure and ground state.", "The crystal lies 20 meV per atom above another structure of this formula, one from Alexandria in space group Pca2_1."]}, "run_times": {"this_property": ["Our DFT code, r²SCAN DFPT permittivity and Born charges with their ground state (12 atoms, 5×5×5 k-mesh, further k-points of its own for the field's response): 21 s on 16 vCPUs (AMD EPYC).", "Our DFT code, RPA@r²SCAN dielectric matrix at one q-point with its ground state (12 atoms, 4 k-points, 825 empty bands, 150 eV screening cutoff): 12 s on 16 vCPUs (AMD EPYC).", "Our DFT code, DD-RSH-CAM single point (12 atoms, 5×5×5 k-mesh): 77 s on 16 vCPUs (AMD EPYC).", "Our DFT code, DD-RSH-CAM's screened stand-in single point with band energies (12 atoms, 5×5×5 k-mesh, bands at 3 k-points): 2.2 min on 16 vCPUs (AMD EPYC).", "Our DFT code, r²SCAN single point (12 atoms, 54 k-points): 7 s on 4 vCPUs (AMD EPYC).", "Our DFT code, HSE06 single point with band energies (12 atoms, 5×5×5 k-mesh, bands at 3 k-points): 1.7 min on 16 vCPUs (AMD EPYC).", "Our DFT code, r²SCAN single point with band energies (12 atoms, 5×5×5 k-mesh, bands at 4 k-points): 11 s on 4 vCPUs (AMD EPYC).", "Our DFT code, r²SCAN DFPT Γ-point phonons, permittivity and Born charges with their ground state (12 atoms, 5×5×5 k-mesh, further k-points of its own for the field's response): 39 s on 16 vCPUs (AMD EPYC).", "pydefect, finite-size charge corrections, 11 runs: 1 to 3 s each on 4 vCPUs, summing to 23 s.", "Its runs, timed or not, include those on the perfect crystal, and the semilocal search for the defect's structures."]}}